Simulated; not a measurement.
{"material": "Ni(111) on TiSi₂(010) (C49 structure)", "family": "metal films on ceramics with which they would react", "design": {"metal": "Ni(111)", "substrate": "C49-TiSi2(010)"}, "interface": "Ni(111) on TiSi₂(010) (C49 structure)", "metal_structure": "fcc", "model": "A clean film on a clean face, at 0 K. It is strained to a common cell with at least six of its atoms to a layer, and never to a smaller one or a multiple of that, even where the two lattices match, so it usually meets the face at many different sites. The work of adhesion is the work to part them, or twice the metal's surface energy if that is less. The contact angle follows from it by the Young–Dupré equation.", "method": "r²SCAN+rVV10 with PAW at 450 eV, in the DFT code. The learned potential PET-MAD searched for the face's reconstruction and the film's placing, and DFT relaxed the lowest that it found, with the ceramic's lower half held and the film's outer layers rigid. There is no dipole correction. Each material's crystal and surface energy, and an insulator's band edges, were calculated once beforehand, and aren't among this design's timed runs.", "check_against_measurements": {"summary": "This method failed its check. On 45 pairs that would react, changes in the work of adhesion were 1.3 J/m² from those of liquid drops, mostly read at second hand, where 0.45 was allowed and predicting none gives 0.94. Under half of the large changes had the right sign. The drops' works were divided by 0.78, for temperature. A real drop lies on the products of its reaction, while this film lies on the unreacted crystal. The angle was not scored, and the height and any barrier are unchecked.", "properties": {}}, "warnings": ["The pair was screened for reactions by a potential with no spin, which can miss this metal's."], "work_of_adhesion_J_per_m2": 4.07, "work_to_part_J_per_m2": 4.07, "work_to_part_before_sides_relax_J_per_m2": 4.42, "work_to_part_by_PET_MAD_J_per_m2": 4.1, "given_back_as_sides_relax_J_per_m2": {"film": 0.16, "ceramic": 0.18}, "contact_angle_degrees": 50, "metal_surface_energy_J_per_m2": 2.47, "ceramic_surface_energy_mean_of_both_faces_J_per_m2": 2.02, "first_layer_above_highest_ceramic_atom_angstrom": 1.74, "first_layer_to_nearest_ceramic_atom": {"Ni–Si": {"least_angstrom": 2.13, "mean_angstrom": 2.27, "film_atoms": 12, "film_atoms_near_the_least": 12, "near_means_within_angstrom": 0.35}, "Ni–Ti": {"least_angstrom": 2.53, "mean_angstrom": 2.77, "film_atoms": 12, "film_atoms_near_the_least": 7, "near_means_within_angstrom": 0.35}}, "in_the_top_angstrom_of_a_cell_of_the_bare_face": "1 Si and 1 Ti", "area_angstrom2": 62.7, "film_principal_strains": [0.0226, -0.0176], "angle_as_laid_between_film_shortest_in_plane_bond_and_face_shortest_repeat_degrees": 14.2, "k_mesh": [5, 2, 1], "crystals": ["TiSi₂ is indexed in Cmcm, with a = 3.521 Å, b = 13.469 Å, c = 3.562 Å, as DFT relaxed it. It started from the Materials Project's entry mp-1077503, which PET-MAD relaxed first."], "structure_relaxed_by_PET_MAD": {"cell_angstrom": [[3.521, 3.562, 0.0], [-10.564, 7.125, 0.0], [0.0, 0.0, 30.587]], "elements": ["Si", "Si", "Si", "Si", "Si", "Ti", "Ti", "Ti", "Ti", "Ti", "Si", "Si", "Si", "Si", "Si", "Si", "Si", "Si", "Si", "Si", "Ti", "Ti", "Ti", "Ti", "Ti", "Si", "Si", "Si", "Si", "Si", "Si", "Si", "Si", "Si", "Si", "Ti", "Ti", "Ti", "Ti", "Ti", "Si", "Si", "Si", "Si", "Si", "Si", "Si", "Si", "Si", "Si", "Ti", "Ti", "Ti", "Ti", "Ti", "Si", "Si", "Si", "Si", "Si", "Ni", "Ni", "Ni", "Ni", "Ni", "Ni", "Ni", "Ni", "Ni", "Ni", "Ni", "Ni", "Ni", "Ni", "Ni", "Ni", "Ni", "Ni", "Ni", "Ni", "Ni", "Ni", "Ni", "Ni", "Ni", "Ni", "Ni", "Ni", "Ni", "Ni", "Ni", "Ni", "Ni", "Ni", "Ni", "Ni", "Ni", "Ni", "Ni", "Ni", "Ni", "Ni", "Ni", "Ni", "Ni", "Ni", "Ni", "Ni"], "positions_angstrom": [[-7.048, 8.01, 5.5], [-3.527, 4.448, 5.5], [-3.527, 8.01, 5.5], [-0.005, 0.886, 5.5], [-0.005, 4.448, 5.5], [-8.808, 6.23, 5.985], [-1.765, 6.23, 5.985], [-5.286, 6.23, 5.985], [1.756, 2.667, 5.985], [-1.765, 2.667, 5.985], [-5.285, 8.013, 7.952], [-1.764, 4.451, 7.952], [-5.285, 4.451, 7.952], [-8.806, 8.013, 7.952], [1.758, 4.451, 7.952], [-7.046, 9.795, 7.958], [-3.524, 6.232, 7.958], [-7.046, 6.232, 7.958], [-0.003, 2.67, 7.958], [-3.524, 2.67, 7.958], [-7.044, 8.015, 9.954], [-3.522, 4.452, 9.954], [-3.522, 8.015, 9.954], [-0.001, 0.89, 9.954], [-0.001, 4.452, 9.954], [-8.804, 6.234, 10.545], [-1.761, 6.234, 10.545], [-5.282, 6.234, 10.545], [1.761, 2.672, 10.545], [-1.761, 2.672, 10.545], [-5.265, 8.022, 12.124], [-1.79, 4.434, 12.142], [-5.264, 4.454, 12.142], [-8.802, 8.023, 12.13], [1.758, 4.457, 12.138], [-7.036, 9.804, 12.721], [-3.497, 6.245, 12.745], [-7.025, 6.249, 12.716], [-0.001, 2.688, 12.758], [-3.562, 2.624, 12.773], [-7.022, 8.039, 14.692], [-3.56, 4.434, 14.695], [-3.473, 8.063, 14.712], [0.025, 0.903, 14.696], [-0.052, 4.403, 14.851], [-8.783, 6.253, 14.698], [-1.802, 6.198, 14.873], [-5.251, 6.287, 14.696], [1.788, 2.699, 14.75], [-1.798, 2.618, 14.71], [-5.226, 8.055, 16.645], [-2.099, 4.073, 16.818], [-5.21, 4.684, 16.729], [-8.788, 8.012, 16.652], [1.918, 4.526, 16.745], [-6.968, 9.74, 17.325], [-3.358, 6.398, 17.318], [-7.048, 6.345, 17.295], [0.17, 2.767, 17.292], [-3.984, 2.375, 17.344], [-0.926, 2.357, 19.125], [-7.399, 10.756, 19.168], [-3.135, 2.969, 19.228], [0.846, 4.16, 19.04], [-9.112, 8.932, 19.035], [-6.075, 5.823, 19.153], [-1.978, 7.038, 19.034], [-1.42, 4.736, 19.112], [-8.62, 6.414, 18.915], [-4.349, 7.638, 19.043], [-3.783, 5.215, 19.106], [-6.807, 8.142, 18.911], [-0.455, 3.691, 21.113], [-10.417, 8.451, 21.118], [-2.783, 4.309, 21.148], [-2.214, 1.885, 21.136], [-8.68, 10.21, 21.105], [-5.743, 7.255, 21.065], [-5.144, 4.858, 21.121], [-1.038, 6.072, 21.132], [-8.097, 7.818, 21.02], [-7.517, 5.465, 21.066], [-3.386, 6.658, 21.087], [-6.338, 9.6, 21.044], [-0.04, 5.034, 23.086], [0.546, 2.66, 23.086], [-2.388, 5.628, 23.086], [-1.801, 3.253, 23.086], [-1.214, 0.878, 23.086], [-5.322, 8.597, 23.086], [-4.736, 6.222, 23.086], [-4.149, 3.847, 23.086], [-7.67, 9.19, 23.086], [-7.083, 6.816, 23.086], [-6.496, 4.441, 23.086], [-9.431, 7.409, 23.086], [-0.823, 2.264, 25.087], [-7.279, 10.576, 25.087], [-3.171, 2.857, 25.087], [0.938, 4.045, 25.087], [-9.04, 8.795, 25.087], [-6.105, 5.826, 25.087], [-1.997, 7.014, 25.087], [-1.41, 4.639, 25.087], [-8.453, 6.42, 25.087], [-4.344, 7.607, 25.087], [-3.758, 5.232, 25.087], [-6.692, 8.201, 25.087]]}, "structure_relaxed_by_DFT": {"cell_angstrom": [[3.521, 3.562, 0.0], [-10.564, 7.125, 0.0], [0.0, 0.0, 30.587]], "elements": ["Si", "Si", "Si", "Si", "Si", "Ti", "Ti", "Ti", "Ti", "Ti", "Si", "Si", "Si", "Si", "Si", "Si", "Si", "Si", "Si", "Si", "Ti", "Ti", "Ti", "Ti", "Ti", "Si", "Si", "Si", "Si", "Si", "Si", "Si", "Si", "Si", "Si", "Ti", "Ti", "Ti", "Ti", "Ti", "Si", "Si", "Si", "Si", "Si", "Si", "Si", "Si", "Si", "Si", "Ti", "Ti", "Ti", "Ti", "Ti", "Si", "Si", "Si", "Si", "Si", "Ni", "Ni", "Ni", "Ni", "Ni", "Ni", "Ni", "Ni", "Ni", "Ni", "Ni", "Ni", "Ni", "Ni", "Ni", "Ni", "Ni", "Ni", "Ni", "Ni", "Ni", "Ni", "Ni", "Ni", "Ni", "Ni", "Ni", "Ni", "Ni", "Ni", "Ni", "Ni", "Ni", "Ni", "Ni", "Ni", "Ni", "Ni", "Ni", "Ni", "Ni", "Ni", "Ni", "Ni", "Ni", "Ni", "Ni", "Ni"], "positions_angstrom": [[-7.048, 8.01, 5.5], [-3.527, 4.448, 5.5], [-3.527, 8.01, 5.5], [-0.005, 0.886, 5.5], [-0.005, 4.448, 5.5], [-8.808, 6.23, 5.985], [-1.765, 6.23, 5.985], [-5.286, 6.23, 5.985], [1.756, 2.667, 5.985], [-1.765, 2.667, 5.985], [-5.285, 8.013, 7.952], [-1.764, 4.451, 7.952], [-5.285, 4.451, 7.952], [-8.806, 8.013, 7.952], [1.758, 4.451, 7.952], [-7.046, 9.795, 7.958], [-3.524, 6.232, 7.958], [-7.046, 6.232, 7.958], [-0.003, 2.67, 7.958], [-3.524, 2.67, 7.958], [-7.044, 8.015, 9.954], [-3.522, 4.452, 9.954], [-3.522, 8.015, 9.954], [-0.001, 0.89, 9.954], [-0.001, 4.452, 9.954], [-8.804, 6.234, 10.545], [-1.761, 6.234, 10.545], [-5.282, 6.234, 10.545], [1.761, 2.672, 10.545], [-1.761, 2.672, 10.545], [-5.276, 8.016, 12.133], [-1.775, 4.441, 12.139], [-5.281, 4.449, 12.135], [-8.807, 8.018, 12.134], [1.754, 4.453, 12.136], [-7.044, 9.797, 12.68], [-3.517, 6.228, 12.703], [-7.038, 6.238, 12.677], [-0.005, 2.676, 12.712], [-3.542, 2.647, 12.723], [-7.034, 8.017, 14.676], [-3.558, 4.43, 14.694], [-3.502, 8.038, 14.705], [0.01, 0.891, 14.699], [-0.036, 4.41, 14.788], [-8.799, 6.24, 14.676], [-1.798, 6.196, 14.786], [-5.269, 6.251, 14.701], [1.779, 2.677, 14.725], [-1.786, 2.632, 14.705], [-5.27, 8.051, 16.621], [-1.982, 4.219, 16.735], [-5.246, 4.563, 16.684], [-8.786, 7.987, 16.626], [1.861, 4.492, 16.701], [-7.0, 9.732, 17.308], [-3.473, 6.382, 17.317], [-7.058, 6.3, 17.278], [0.154, 2.71, 17.296], [-3.815, 2.41, 17.357], [-0.912, 2.366, 19.16], [-7.364, 10.771, 19.166], [-3.106, 3.015, 19.27], [0.848, 4.179, 19.058], [-9.083, 8.96, 19.041], [-6.051, 5.856, 19.149], [-1.983, 7.045, 19.047], [-1.397, 4.778, 19.134], [-8.601, 6.436, 18.942], [-4.328, 7.673, 19.056], [-3.779, 5.226, 19.139], [-6.789, 8.158, 18.945], [-0.443, 3.704, 21.14], [-10.396, 8.471, 21.139], [-2.759, 4.331, 21.182], [-2.2, 1.897, 21.166], [-8.662, 10.237, 21.121], [-5.718, 7.274, 21.087], [-5.136, 4.865, 21.138], [-1.014, 6.088, 21.162], [-8.088, 7.834, 21.041], [-7.49, 5.485, 21.094], [-3.372, 6.666, 21.117], [-6.325, 9.613, 21.077], [-0.03, 5.054, 23.115], [0.557, 2.679, 23.115], [-2.377, 5.647, 23.115], [-1.79, 3.272, 23.115], [-1.204, 0.898, 23.115], [-5.312, 8.616, 23.115], [-4.725, 6.241, 23.115], [-4.138, 3.866, 23.115], [-7.659, 9.21, 23.115], [-7.072, 6.835, 23.115], [-6.486, 4.46, 23.115], [-9.42, 7.428, 23.115], [-0.812, 2.283, 25.117], [-7.268, 10.595, 25.117], [-3.16, 2.877, 25.117], [0.948, 4.064, 25.117], [-9.029, 8.814, 25.117], [-6.094, 5.845, 25.117], [-1.986, 7.033, 25.117], [-1.399, 4.658, 25.117], [-8.442, 6.439, 25.117], [-4.334, 7.626, 25.117], [-3.747, 5.252, 25.117], [-6.681, 8.22, 25.117]]}, "notes_on_the_results": {"warnings": ["By PET-MAD's energies of known phases, these two would react, by 0.50 eV an atom. This is their contact before any new phase has grown."]}, "run_times": ["search of a film's placings with PET-MAD (108 atoms): 87 s on 16 vCPUs (AMD EPYC).", "r²SCAN+rVV10 relaxation of a slab (108 atoms): 670 s on 60 vCPUs (Intel Xeon).", "r²SCAN+rVV10 relaxation of a slab, 4 runs (48 to 60 atoms): 23 to 1,767 s each on 16 vCPUs (AMD EPYC, Intel Xeon)."]}